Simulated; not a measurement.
{"formula": "Y3O3S", "space_group": "R-3", "property": "electric field gradients and quadrupole couplings", "method": {"name": "r²SCAN", "program": "dft", "known_error": "In our tests on 74 crystals, 83 quadrupole couplings of various elements lay typically 10% from the measured ones, and within 25% four times in five, though small ones can be far off."}, "notes": ["The gradients are for atoms at rest. Vzz is the tensor's principal value of largest size. A coupling is the size of eQVzz/h, for the isotope's tabulated quadrupole moment Q (Stone, IAEA, INDC(NDS)-0833, 2021)."], "structure": {"cell": {"a": 6.538, "c": 19.648}, "sites": [["Y", "18f", -0.0003, 0.3337, 0.427], ["O", "18f", 0.0009, 0.6695, 0.1228], ["S", "6c", 0, 0, 0.3332]], "relaxed_in": "r²SCAN", "starting_structure": "a calculated one from the Alexandria database"}, "values": {"sites": {"Y": {"Vzz_1e21_V_per_m2": 3.28, "asymmetry": 0.49}, "O": {"Vzz_1e21_V_per_m2": -1.34, "asymmetry": 0.49, "Vzz_axis": "towards a neighbouring Y", "isotope": "17O", "quadrupole_coupling_size_MHz": 0.828, "highest_NQR_line_MHz": 0.238}, "S": {"Vzz_1e21_V_per_m2": 0.84, "asymmetry": 0.0, "isotope": "33S", "quadrupole_coupling_size_MHz": 1.4, "highest_NQR_line_MHz": 0.701}}}, "ground_state": {"method": "r²SCAN", "program": "dft", "energy_above_hull_meV_per_atom": 28, "magnetic_order": "none"}, "notes_on_the_results": {"notes": ["By Löwdin's projections, O's p orbital along the axis of Vzz holds 1.68 electrons, and the two across it 1.66 each on average. These counts move charge from anions to cations, so they compare only between sites with like neighbours, and to about 0.03 electron. In our tests an imbalance of under 0.2 electron followed the gradient poorly.", "The remaining notes are on the crystal's structure and ground state.", "At its size, the gap in r²SCAN is typically 20 to 40% too narrow, by our tests, and can be under half the real one."]}, "run_times": {"this_property": ["r²SCAN single point with electric field gradients (14 atoms, 196 k-points): 14 s on 4 vCPUs (AMD EPYC).", "r²SCAN single point (14 atoms, 196 k-points): 16 s on 4 vCPUs (AMD EPYC).", "Together these used 2.0 vCPU-minutes."]}}